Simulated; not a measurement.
{"series": "Crystals in I4mm with 1+2 Ge, 1 Sr and 1 X in the primitive cell: Hall coefficients", "what_changes": "the element X, and at times its site or the structure's type", "about": "These values are gathered from the members' own records, and the series may have further members that aren't given here. A pair of members is compared in the methods that have both. The methods disagree on it if two put it in opposite orders, each by more than any stated margin, and it's otherwise too close to tell if one is within that margin. Signs are counted likewise. A percentage is null where the mean size is within the margin. Agreement between methods doesn't show that they're right.", "quantities": [{"quantity": "the mean weak-field Hall coefficient at 295 K, for equal mean free paths, in 1e-10 m³/C", "methods_and_checks": ["Plane-wave PAW DFT, on perfect crystals at zero pressure, some of which may really be disordered, or stable only at another pressure or temperature. The main method is r²SCAN. Every method takes the main one's 0 K lattice. The transport is semiclassical, and the scattering isn't calculated: all states are assumed to have equal paths. The mean is a third of the Hall tensor's trace, and is negative for electrons. Our Hall coefficients missed their lab check, which was fixed beforehand for equal paths. In 15 nonmagnetic compounds at room temperature, two of them silicides and none an aluminide, the main method's differed from the measured ones by a median 59%, with one sign wrong, and 5 of 14 elements' signs were wrong too. For equal times the compounds' differed by 57%, with no sign wrong. With the phonons' own scattering they differed by 39%, with no sign wrong, in the 14 that gave a value. Most of the measurements are of films or were read off figures, and three doubtful ones were left out. Other studies of three of our worst misses, which we looked for only afterwards, differ from those used by up to tenfold and lie nearer to ours, so these figures may overstate our errors up to twofold."], "members": [{"member": "SrPdGe3 (I4mm)", "note": "For a field along at least one axis, the Hall coefficient's sign depends on the scattering. In r²SCAN its bands' parts of the mean Hall coefficient for equal paths nearly cancel, so unequal scattering could change even its sign.", "r²SCAN": 0.034, "PBEsol": 0.228, "LAK": 0.331, "HSE06": -0.008, "r²SCAN with spin–orbit coupling": -0.034}, {"member": "SrIrGe3 (I4mm)", "note": "The mean Hall coefficient's sign depends on the scattering: r²SCAN's for equal paths is the opposite of that for equal times, and so may be wrong. In r²SCAN its bands' parts of the mean Hall coefficient for equal paths nearly cancel, so unequal scattering could change even its sign.", "r²SCAN": -0.189, "PBEsol": -0.099, "LAK": -0.236, "HSE06": 0.067, "r²SCAN with spin–orbit coupling": 0.181}, {"member": "SrPtGe3 (I4mm)", "note": "In r²SCAN its bands' parts of the mean Hall coefficient for equal paths nearly cancel, so unequal scattering could change even its sign.", "r²SCAN": 1.74, "PBEsol": 1.75, "LAK": 1.87, "HSE06": 1.75, "r²SCAN with spin–orbit coupling": 1.41}], "agreement": {"margin": 0.05, "all methods": {"on_each_member's_sign": {"agree": 1, "disagree": 1, "too_close_to_tell": 1}, "on_each_pair's_order": {"agree": 2, "disagree": 1}}, "PBEsol against r²SCAN": {"on_each_member's_sign": {"agree": 2, "disagree": 0, "too_close_to_tell": 1}, "on_each_pair's_order": {"agree": 3, "disagree": 0}, "mean_difference": 0.098, "mean_absolute_difference_as_percent_of_the_mean_size": 15.0, "mean_absolute_difference_in_changes_between_members_as_percent_of_their_mean_size": 9.5}, "LAK against r²SCAN": {"on_each_member's_sign": {"agree": 2, "disagree": 0, "too_close_to_tell": 1}, "on_each_pair's_order": {"agree": 3, "disagree": 0}, "mean_difference": 0.127, "mean_absolute_difference_as_percent_of_the_mean_size": 24.1, "mean_absolute_difference_in_changes_between_members_as_percent_of_their_mean_size": 17.8}, "HSE06 against r²SCAN": {"on_each_member's_sign": {"agree": 1, "disagree": 1, "too_close_to_tell": 1}, "on_each_pair's_order": {"agree": 2, "disagree": 1}, "mean_difference": 0.0747, "mean_absolute_difference_as_percent_of_the_mean_size": 15.7, "mean_absolute_difference_in_changes_between_members_as_percent_of_their_mean_size": 15.4}, "r²SCAN with spin–orbit coupling against r²SCAN": {"on_each_member's_sign": {"agree": 1, "disagree": 1, "too_close_to_tell": 1}, "on_each_pair's_order": {"agree": 2, "disagree": 1}, "mean_difference": -0.00933, "mean_absolute_difference_as_percent_of_the_mean_size": 39.1, "mean_absolute_difference_in_changes_between_members_as_percent_of_their_mean_size": 36.3}}}, {"quantity": "the mean weak-field Hall coefficient at 295 K, for equal relaxation times, in 1e-10 m³/C", "methods_and_checks": ["Plane-wave PAW DFT, on perfect crystals at zero pressure, some of which may really be disordered, or stable only at another pressure or temperature. The main method is r²SCAN. Every method takes the main one's 0 K lattice. The transport is semiclassical, and the scattering isn't calculated: all states are assumed to have equal times. The mean is a third of the Hall tensor's trace, and is negative for electrons. Our Hall coefficients missed their lab check, which was fixed beforehand for equal paths. In 15 nonmagnetic compounds at room temperature, two of them silicides and none an aluminide, the main method's differed from the measured ones by a median 59%, with one sign wrong, and 5 of 14 elements' signs were wrong too. For equal times the compounds' differed by 57%, with no sign wrong. With the phonons' own scattering they differed by 39%, with no sign wrong, in the 14 that gave a value. Most of the measurements are of films or were read off figures, and three doubtful ones were left out. Other studies of three of our worst misses, which we looked for only afterwards, differ from those used by up to tenfold and lie nearer to ours, so these figures may overstate our errors up to twofold."], "members": [{"member": "SrPdGe3 (I4mm)", "note": "For a field along at least one axis, the Hall coefficient's sign depends on the scattering. In r²SCAN its bands' parts of the mean Hall coefficient for equal paths nearly cancel, so unequal scattering could change even its sign.", "r²SCAN": 2.52, "PBEsol": 2.31, "LAK": 2.58, "HSE06": 2.37, "r²SCAN with spin–orbit coupling": 2.46}, {"member": "SrIrGe3 (I4mm)", "note": "The mean Hall coefficient's sign depends on the scattering: r²SCAN's for equal paths is the opposite of that for equal times, and so may be wrong. In r²SCAN its bands' parts of the mean Hall coefficient for equal paths nearly cancel, so unequal scattering could change even its sign.", "r²SCAN": 3.01, "PBEsol": 2.81, "LAK": 2.83, "HSE06": 2.73, "r²SCAN with spin–orbit coupling": 3.02}, {"member": "SrPtGe3 (I4mm)", "note": "In r²SCAN its bands' parts of the mean Hall coefficient for equal paths nearly cancel, so unequal scattering could change even its sign.", "r²SCAN": 3.36, "PBEsol": 2.98, "LAK": 3.64, "HSE06": 3.25, "r²SCAN with spin–orbit coupling": 3.11}], "agreement": {"margin": 0.05, "all methods": {"on_each_member's_sign": {"agree": 3, "disagree": 0}, "on_each_pair's_order": {"agree": 3, "disagree": 0}}, "PBEsol against r²SCAN": {"on_each_member's_sign": {"agree": 3, "disagree": 0}, "on_each_pair's_order": {"agree": 3, "disagree": 0}, "mean_difference": -0.263, "mean_absolute_difference_as_percent_of_the_mean_size": 8.9, "mean_absolute_difference_in_changes_between_members_as_percent_of_their_mean_size": 21.4}, "LAK against r²SCAN": {"on_each_member's_sign": {"agree": 3, "disagree": 0}, "on_each_pair's_order": {"agree": 3, "disagree": 0}, "mean_difference": 0.0533, "mean_absolute_difference_as_percent_of_the_mean_size": 5.8, "mean_absolute_difference_in_changes_between_members_as_percent_of_their_mean_size": 54.8}, "HSE06 against r²SCAN": {"on_each_member's_sign": {"agree": 3, "disagree": 0}, "on_each_pair's_order": {"agree": 3, "disagree": 0}, "mean_difference": -0.18, "mean_absolute_difference_as_percent_of_the_mean_size": 6.1, "mean_absolute_difference_in_changes_between_members_as_percent_of_their_mean_size": 20.2}, "r²SCAN with spin–orbit coupling against r²SCAN": {"on_each_member's_sign": {"agree": 3, "disagree": 0}, "on_each_pair's_order": {"agree": 3, "disagree": 0}, "mean_difference": -0.1, "mean_absolute_difference_as_percent_of_the_mean_size": 3.6, "mean_absolute_difference_in_changes_between_members_as_percent_of_their_mean_size": 31.0}}}, {"quantity": "the transverse magnetoresistance at 295 K, in 10 T and for a path of 10 nm, in %", "methods_and_checks": ["Plane-wave PAW DFT, on perfect crystals at zero pressure, some of which may really be disordered, or stable only at another pressure or temperature. The main method is r²SCAN. Every method takes the main one's 0 K lattice. The transport is semiclassical, and the scattering isn't calculated: all states are assumed to have equal paths. It's a mean over three axes at right angles, and has no lab check."], "members": [{"member": "SrPdGe3 (I4mm)", "r²SCAN": 1.6, "PBEsol": 1.6, "LAK": 1.5, "HSE06": 1.6, "r²SCAN with spin–orbit coupling": 1.5}, {"member": "SrIrGe3 (I4mm)", "r²SCAN": 0.74, "PBEsol": 0.79, "LAK": 0.7, "HSE06": 0.68, "r²SCAN with spin–orbit coupling": 0.82}, {"member": "SrPtGe3 (I4mm)", "r²SCAN": 1.6, "PBEsol": 1.7, "LAK": 1.5, "HSE06": 1.6, "r²SCAN with spin–orbit coupling": 1.5}], "agreement": {"margin": 0.01, "all methods": {"on_each_member's_sign": {"agree": 3, "disagree": 0}, "on_each_pair's_order": {"agree": 2, "disagree": 0, "too_close_to_tell": 1}}, "PBEsol against r²SCAN": {"on_each_member's_sign": {"agree": 3, "disagree": 0}, "on_each_pair's_order": {"agree": 2, "disagree": 0, "too_close_to_tell": 1}, "mean_difference": 0.05, "mean_absolute_difference_as_percent_of_the_mean_size": 3.8, "mean_absolute_difference_in_changes_between_members_as_percent_of_their_mean_size": 11.6}, "LAK against r²SCAN": {"on_each_member's_sign": {"agree": 3, "disagree": 0}, "on_each_pair's_order": {"agree": 2, "disagree": 0, "too_close_to_tell": 1}, "mean_difference": -0.08, "mean_absolute_difference_as_percent_of_the_mean_size": 6.1, "mean_absolute_difference_in_changes_between_members_as_percent_of_their_mean_size": 7.0}, "HSE06 against r²SCAN": {"on_each_member's_sign": {"agree": 3, "disagree": 0}, "on_each_pair's_order": {"agree": 2, "disagree": 0, "too_close_to_tell": 1}, "mean_difference": -0.02, "mean_absolute_difference_as_percent_of_the_mean_size": 1.5, "mean_absolute_difference_in_changes_between_members_as_percent_of_their_mean_size": 7.0}, "r²SCAN with spin–orbit coupling against r²SCAN": {"on_each_member's_sign": {"agree": 3, "disagree": 0}, "on_each_pair's_order": {"agree": 2, "disagree": 0, "too_close_to_tell": 1}, "mean_difference": -0.04, "mean_absolute_difference_as_percent_of_the_mean_size": 7.1, "mean_absolute_difference_in_changes_between_members_as_percent_of_their_mean_size": 20.9}}}]}